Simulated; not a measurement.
{"step": "CH3C(O)CHC(CH2)O* → CH2C(O)CHC(CH2)O* + H*", "face": "Ni(111)", "about": "Part of a network of reactions for the thermal atomic layer deposition of Ni on itself. The slab was cut from the crystal at rev-vdW-DF2's lattice (a = 3.497 Å), and is 6.1 Å thick, with its lowest 50% of atoms held. It's a magnet in rev-vdW-DF2, with up to 0.7 μB on an atom, and the learned potentials that proposed its structures take no spin. In rev-vdW-DF2's tests of this slab with Cl, CO and an adatom, a finer k-mesh than the energies' moved an energy of adsorption by up to 0.01 eV (0.8%), a wider cell (where the site was the same) by 0.007 eV (0.4%), and more held layers by 0.01 eV (0.6%), where the percentages are of those energies' mean size. r²SCAN+rVV10 makes the clean slab a stronger magnet than rev-vdW-DF2 does (0.81 μB an atom against 0.65), and can stand apart on it: counted from CH₄ and H₂, it puts a C atom 0.48 eV higher, against at most 0.13 on the pure metals without spin.", "method": "Plane-wave PAW DFT in our DFT code. rev-vdW-DF2 made the structures and vibrations, from starts that learned potentials proposed, and r²SCAN+rVV10, optB88-vdW and RPBE are single points on those structures. optB88-vdW is close kin to rev-vdW-DF2, so their agreement shows little, and RPBE has no dispersion, so it binds large fragments too weakly. A star marks what is adsorbed. Each fragment is alone in its cell on a clean face, where a film that grows is crowded and rough. Energies are electronic, with no zero-point energy unless they say so. The slab is Ni64, with its lowest 32 atoms held, in a cell of 0.85 nm² by 22.5 Å, with a dipole correction. Its k-mesh is 2×2 shifted for structures and 3×3 shifted for energies, which are extrapolated from a Gaussian smearing of 0.2 eV. Each energy had a search for lower electronic states. rev-vdW-DF2's also tested for a magnet, and the other methods have spin only where it found one. Wavenumbers are with the slab held still, so by the reduced mass the stretch of a bond to one of its atoms is too low, by up to about half where that atom is much the lighter. Reactants and products are each at their lowest found, and apart, from runs that aren't among those timed here. Atoms count as bonded within 1.22 times the sum of their covalent radii plus 0.1 Å, and hollows of different stacking aren't told apart.", "search": "The learned potential PET-MAD began 18 scans and 40 guesses with the bonds half made, and refined the lowest, which it also tried at 24 other places. Another learned potential climbed from 32 copies of the lowest tops. DFT tried 2 of the lowest paths, and a lower one may exist. Moves between sites and conformers are taken to be faster than the step. One calculator jumped between all these structures, which is the likely cause of any warning on its trajectory's energy.", "known_errors": ["Against 15 barriers of small molecules on Ru, Rh, Ir and NiAl, derived from measurements (three are those of functionals that match molecular beams, one of them RPBE), the mean absolute error was 0.41 eV (46% of the mean size) in rev-vdW-DF2, 0.50 (55%) in r²SCAN+rVV10, 0.35 (39%) in optB88-vdW and 0.16 (18%) in RPBE. On average rev-vdW-DF2 put the 7 from the gas 0.56 eV (77%) too low, the 5 splittings on the surface 0.29 eV (31%) too low and the 3 recombinations 0.28 eV (22%) too high. In rev-vdW-DF2, 29 differences between them of over 0.2 eV (0.87 on average) were 58% off, and 86% had the right sign. So rev-vdW-DF2 missed our pass mark (0.2 eV and 25%, with differences under 50% off and 85% right in sign). RPBE met it. Trends between faces are barely tested. No measured case had a halogen, a precursor or a large ligand, or was on Mo or a silicide.", "A random 162 steps were searched again on PET-MAD alone, about three times as hard and from another seed. In rev-vdW-DF2 its top was over 0.1 eV lower (about 14% of a typical barrier) in 24, and that much higher in 11. Only 10 of the lower ones were converged saddles that lead to the products, and those were at most 0.5 eV lower.", "As a test of the program alone, VASP made r²SCAN+rVV10 single points on the same structures for 1099 steps of smaller fragments without spin. Its barriers differed from our DFT code's by a mean 0.004 eV (0.6% of their mean size), and by at most 0.03."], "outcome": "The top is a saddle that was converged on DFT's forces, with a negative curvature along its mode. DFT relaxations from its two sides gave the structures before and after it. Those could stop at 0.05 eV/Å, so either may be a shelf and no true minimum.", "top_above_the_reactants_eV": {"rev-vdW-DF2": 0.59, "r²SCAN+rVV10": 0.77, "optB88-vdW": 0.66, "RPBE": 0.73, "range": "0.18 eV, 26% of their mean size (0.18 eV without RPBE)"}, "reaction_energy_eV": {"rev-vdW-DF2": -0.03, "r²SCAN+rVV10": -0.01, "optB88-vdW": 0.06, "RPBE": 0.25, "range": "0.28 eV, of values near zero (0.09 eV without RPBE)", "signs": "too near zero to tell"}, "rates": {"about": "By transition-state theory, at kT/h over the highest in free energy of the top and the two sides, with no tunnelling, diffusion or count of equivalent paths. Where two fragments meet, a constant is per site, and is to be multiplied by both coverages. The adsorbate's atoms vibrate harmonically on a rigid slab, with imaginary modes and those under 50 cm⁻¹ raised to that, which understates the entropy of what is loosely bound.", "°C": [200, 300, 400], "forward": {"rev-vdW-DF2_zero_point_change_to_the_top_eV": -0.15, "rev-vdW-DF2_prefactor_over_the_top_at_300_°C_per_s": "3.1e+12", "log10_rate_constant_per_s": {"rev-vdW-DF2": [7.7, 8.6, 9.2], "r²SCAN+rVV10": [5.8, 7.0, 7.9], "optB88-vdW": [7.0, 8.0, 8.7], "RPBE": [6.3, 7.4, 8.2], "range": [1.9, 1.6, 1.3], "range_without_RPBE": [1.9, 1.6, 1.3]}}, "backward": {"rev-vdW-DF2_zero_point_change_to_the_top_eV": -0.02, "rev-vdW-DF2_prefactor_over_the_top_at_300_°C_per_s": "2.2e+13", "log10_rate_constant_per_s": {"rev-vdW-DF2": [6.9, 8.1, 8.9], "r²SCAN+rVV10": [5.2, 6.7, 7.7], "optB88-vdW": [7.2, 8.3, 9.1], "RPBE": [8.5, 9.4, 10.0], "range": [3.3, 2.7, 2.3], "range_without_RPBE": [2.0, 1.6, 1.4]}}}, "in_rev-vdW-DF2": {"apart": {"CH3C(O)CHC(CH2)O*": "C to 1 Ni (×3); O to 2 Ni; O to 1 Ni", "CH2C(O)CHC(CH2)O*": "C to 1 Ni (×5); O to 2 Ni; O to 1 Ni", "H*": "H to 3 Ni"}, "along_the_path": {"before": {"eV_against_the_top_on_the_structures_mesh": -0.46, "parting_C9–H11_Å": 1.1, "bonded": "C to 1 Ni (×4); O to 1 Ni; O to 2 Ni"}, "top": {"eV_against_the_top_on_the_structures_mesh": 0.0, "parting_C9–H11_Å": 1.47, "bonded": "C to 1 Ni (×5); O to 1 Ni (×2); H to 1 Ni"}, "after": {"eV_against_the_top_on_the_structures_mesh": -0.54, "parting_C9–H11_Å": 2.54, "bonded": "C to 1 Ni (×5); O to 1 Ni; H to 3 Ni; O to 2 Ni"}}, "at_the_top": {"bonds_to_the_slab_Å": {"C1–Ni(s)": [2.02], "C4–Ni(s)": [2.31], "O5–Ni(s)": [1.92], "C6–Ni(s)": [2.0], "C8–Ni(s)": [2.22], "C9–Ni(s)": [2.12], "H11–Ni(s)": [1.6], "O13–Ni(s)": [1.91]}, "own_bonds_Å": {"C1–C4": 1.44, "C4–O5": 1.32, "C4–C6": 1.46, "C6–C8": 1.47, "C8–C9": 1.47, "C8–O13": 1.32}, "bader_charge_e": -1.01, "bader_charges_e": {"C1": -0.15, "C4": 0.64, "O5": -1.08, "C6": -0.13, "C8": 0.62, "C9": -0.12, "O13": -1.05}, "work_function_eV": {"clean": 5.33, "with_it": 4.73}, "d_band_centre_of_the_bonded_atoms_when_clean_eV": -1.46, "moment_of_the_cell_μB": {"clean": 41.45, "with_it": 40.26}, "largest_move_of_a_slab_atom_Å": 0.17, "wavenumbers_cm-1": "828i 64 100 108 232 291 310 336 349 354 381 386 423 491 587 608 632 708 773 849 889 889 926 972 1057 1077 1146 1236 1255 1302 1356 1377 1414 1516 3004 3007 3027 3086 3100", "structure_Å": "C1 0.00 0.00 2.16; H2 0.90 0.49 2.53; H3 -0.15 -1.02 2.54; C4 -1.16 0.85 2.03; O5 -1.01 2.15 1.94; C6 -2.51 0.27 2.01; H7 -2.62 -0.74 2.42; C8 -3.75 1.04 2.01; C9 -3.84 2.48 2.28; H10 -2.96 2.93 2.76; H11 -3.87 3.49 1.21; H12 -4.80 2.76 2.72; O13 -4.88 0.36 1.99; Ni(s) -0.06 0.09 0.14; Ni(s) -1.26 2.35 0.04; Ni(s) -2.53 0.10 0.02; Ni(s) -3.80 2.28 0.17; Ni(s) -5.08 0.11 0.11"}}, "run_times": ["a search for a fragment's poses with the learned potential PET-MAD (77 atoms): 592 s on 16 vCPUs (AMD EPYC).", "a search for a step's saddles with the learned potential PET-MAD (77 atoms): 1,329 s on 16 vCPUs (Intel Xeon).", "rev-vdW-DF2 search for a saddle and its ends in our DFT code, with the learned potential PET-MAD choosing the steps (77 atoms): 1,386 s on 16 vCPUs (AMD EPYC).", "rev-vdW-DF2 relaxation of a slab in our DFT code (64 atoms): 78 s on 16 vCPUs (AMD EPYC).", "rev-vdW-DF2 single point on a slab in our DFT code, with a search for lower electronic states, 3 runs (64 to 77 atoms): 145 to 219 s each on 16 vCPUs (AMD EPYC, Intel Xeon).", "r²SCAN+rVV10 single point on a slab in our DFT code, with a search for lower electronic states, 2 runs (64 to 77 atoms): 451 to 550 s each on 16 vCPUs (AMD EPYC, Intel Xeon).", "optB88-vdW single point on a slab in our DFT code, with a search for lower electronic states, 2 runs (64 to 77 atoms): 158 to 519 s each on 16 vCPUs (AMD EPYC, Intel Xeon).", "RPBE single point on a slab in our DFT code, with a search for lower electronic states, 2 runs (64 to 77 atoms): 316 to 444 s each on 16 vCPUs (Intel Xeon).", "searches for saddles and their ends with a learned potential, and not DFT (77 atoms): 6 s on one shared H100.", "rev-vdW-DF2 force constants of an adsorbate by finite differences in our DFT code, 3 runs (77 atoms): 604 to 868 s each on 16 vCPUs (AMD EPYC, Intel Xeon)."]}